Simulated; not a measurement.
{"formula": "C18H24N2O4", "space_group": "P-1", "property": "orbital make-up of the electronic states", "method": {"name": "r²SCAN+rVV10, with Löwdin's projections of the states", "program": "our DFT code", "known_error": "In our tests on 61 crystals, our DFT code and VASP agreed within 0.05 eV on a centre and 1 point on a share nine times in ten, but another choice of orbitals often changes a share by 10 to 60% of itself, and typically moves a centre by 0.1 eV, or by 0.3 for an early metal's d and 0.7 for a metal's p."}, "notes": ["Our DFT code projects the states on free atoms' orbitals, made orthogonal by Löwdin's method, and our own script averages over energy, so counts and shares are approximate.", "A shell's centre is the mean energy of the middle 80% of its filled states, over all its element's atoms, and its marks are the means around their 10% and 90% points. Its count includes its share of the bonds, so a formally empty shell has one too.", "What a shell has below the lowest energy that is counted, as in the 2s bands of N, O and F, is left out, so its count can be short.", "Energies are from the valence-band top, and states are counted down to −12 eV. A shell may have gaps between its marks, so its centre is a mean and needn't be a level. Weight in a distant band can pull a mark far out, and the centre too.", "The shares of the highest filled and the lowest empty state are means over any states that are degenerate with them. Those within 0.3 eV can differ, since a flatter band nearby can outweigh that state.", "The rest of the states lies in shells that aren't named, such as most elements' outer s, or in no orbital, as between the atoms.", "The remaining notes are on the crystal's structure and ground state.", "In a crystal of molecules, the gap in r²SCAN+rVV10 was typically 35 to 45% narrower than by G₀W₀ in our tests."], "values": {"filled_shells": {"C 2p": {"electrons_per_atom": 2.8, "centre_eV": -4.16, "lower_mark_eV": -8.2, "upper_mark_eV": -0.8}, "H 1s": {"electrons_per_atom": 0.7, "centre_eV": -4.69, "lower_mark_eV": -9.2, "upper_mark_eV": -1.8}, "O 2p": {"electrons_per_atom": 4.7, "centre_eV": -3.05, "lower_mark_eV": -7.4, "upper_mark_eV": -0.1}, "N 2p": {"electrons_per_atom": 3.6, "centre_eV": -3.51, "lower_mark_eV": -9.1, "upper_mark_eV": -0.6}}, "shares_within_0.3_eV_of_the_valence_band_top_percent": {"O 2p": 82, "C 2p": 12, "H 1s": 2, "N 2p": 1, "the rest": 3}, "shares_within_0.3_eV_of_the_conduction_band_bottom_percent": {"C 2p": 66, "N 2p": 24, "H 1s": 5, "O 2p": 1, "the rest": 5}, "shares_of_the_highest_filled_state_percent": {"O 2p": 77, "C 2p": 15, "N 2p": 3, "H 1s": 2, "the rest": 3}, "shares_of_the_lowest_empty_state_percent": {"C 2p": 64, "N 2p": 23, "H 1s": 6, "O 2p": 1, "the rest": 6}}, "structure": {"cell": {"a": 6.765, "b": 6.911, "c": 10.494, "alpha": 77.27, "beta": 72.81, "gamma": 60.89}, "sites": [["C", "2i", 0.0547, 0.4367, 0.1681], ["C", "2i", 0.0712, 0.056, 0.5035], ["C", "2i", 0.1653, 0.9738, 0.6298], ["C", "2i", 0.1909, 0.5519, 0.1714], ["C", "2i", 0.2258, 0.7052, 0.0676], ["C", "2i", 0.2856, 0.0938, 0.6522], ["C", "2i", 0.2886, 0.5087, 0.2805], ["C", "2i", 0.352, 0.8078, 0.0775], ["C", "2i", 0.412, 0.619, 0.2825], ["H", "2i", 0.0254, 0.606, 0.7307], ["H", "2i", 0.027, 0.9858, 0.719], ["H", "2i", 0.0351, 0.7633, 0.5003], ["H", "2i", 0.0807, 0.4603, 0.8876], ["H", "2i", 0.1553, 0.7469, 0.9794], ["H", "2i", 0.1691, 0.2816, 0.1201], ["H", "2i", 0.2158, 0.0243, 0.4158], ["H", "2i", 0.2659, 0.3934, 0.3653], ["H", "2i", 0.2899, 0.7973, 0.6295], ["H", "2i", 0.3792, 0.9279, 0.9977], ["H", "2i", 0.4312, 0.1081, 0.7832], ["H", "2i", 0.4867, 0.5938, 0.3669], ["O", "2i", 0.3174, 0.2411, 0.5746], ["O", "2i", 0.3531, 0.0218, 0.7675], ["N", "2i", 0.4435, 0.7673, 0.1833]], "relaxed_in": "r²SCAN+rVV10", "starting_structure": "a measured one from the Crystallography Open Database"}, "ground_state": {"method": "r²SCAN+rVV10", "program": "our DFT code", "energy_above_hull_meV_per_atom": 131, "magnetic_order": "none"}, "notes_on_the_results": {"notes": ["The remaining notes are on the crystal's structure and ground state.", "Its volume ends 8% smaller than in the measured structure from which it began. The calculation leaves out thermal and zero-point expansion.", "The crystal's relaxation began in space group P1 with 48 atoms in the primitive cell, and ended within 0.03 Å of the higher symmetry of space group P-1."]}, "run_times": {"this_property": ["Our DFT code, r²SCAN+rVV10 single point with density of states (48 atoms, 60 k-points, 540-point k-mesh for the density of states): 4.0 min on 16 vCPUs (Intel Xeon)."]}}